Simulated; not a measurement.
{"formula": "CaCrSi2O6", "space_group": "Pbca", "property": "band gap", "method": {"name": "HSE06, without phonons or spin–orbit coupling", "program": "dft", "known_error": "In our tests on 44 magnetic insulators of 3d metals, HSE06 missed the measured gap, mostly an edge of absorption, by 0.7 eV on average, and was usually too wide."}, "notes": ["Excitations within a partly filled d shell can absorb light far below this gap.", "The remaining notes are on the crystal's structure and ground state.", "r²SCAN+U can choose the wrong magnetic order, or give one to a crystal that really has none."], "caution": "The crystal's structure or ground state is in some doubt; see the notes after the results.", "structure": {"cell": {"a": 5.421, "b": 19.037, "c": 9.592}, "sites": [["Ca", "8c", 0.1138, 0.1238, 0.1468], ["Cr", "8c", 0.1219, 0.1257, 0.527], ["Si", "8c", 0.0767, 0.7225, 0.6705], ["Si", "8c", 0.2603, 0.0186, 0.8369], ["O", "8c", 0.0211, 0.5361, 0.7213], ["O", "8c", 0.0564, 0.6941, 0.1708], ["O", "8c", 0.0723, 0.6851, 0.5211], ["O", "8c", 0.1436, 0.1915, 0.7232], ["O", "8c", 0.1857, 0.5674, 0.9688], ["O", "8c", 0.2622, 0.566, 0.3607]], "relaxed_in": "r²SCAN+U (U = 1 eV on Cr)", "starting_structure": "a calculated one from the Materials Project"}, "values": {"band_gap_eV": 3.99, "gap_type": "direct", "valence_top_at": "Γ", "conduction_bottom_at": "Γ", "least_direct_gap_eV": 3.99, "sizes_of_the_largest_moments_within_atomic_spheres_μB": {"Cr": 3.1}}, "ground_state": {"method": "r²SCAN+U", "program": "dft", "energy_above_hull_meV_per_atom": 101, "band_gap_eV": 2.6, "magnetic_order": "antiferromagnetic", "kind_of_order_is_decided_in_this_method": false}, "notes_on_the_results": {"notes": ["The remaining notes are on the crystal's structure and ground state.", "Another structure of this formula, one from the Materials Project in space group C2/c, lies 23 meV per atom below the crystal.", "The lowest calculated mixture of competing phases rests on the fitted energy of Cr, with which that metal's compounds are usually off by 0.1 eV for each of its atoms, and seldom by over 0.3. Alloys and other metal-rich compounds of Cr are left out in r²SCAN+U, and one of them might lower the mixture.", "The magnetic order is undecided, since the lowest states are too close to rank with confidence."]}, "run_times": {"this_property": ["HSE06 single point with band energies (80 atoms, 6 k-points, bands at 1 k-point, spin-polarised): 1.9 min on 32 vCPUs (Intel Xeon)."]}}